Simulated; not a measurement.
{"formula": "Mg14FeVO16", "space_group": "P4/mmm", "property": "band gap and magnetic moments under pressure", "method": {"name": "r²SCAN+U (U = 2.5 eV on Fe and 1 eV on V), from cells of slightly less and more volume with the shape and atoms relaxed, at 0 K", "program": "dft", "known_error": "In our tests of r²SCAN on nine mostly stiff crystals without moments, the gap's dE/d ln V was on average 1.0 eV from the measured one and its dE/dP 7 meV per GPa, though a soft crystal's error per GPa can be many times that, and those tests say nothing of a magnet's slopes."}, "notes": ["The remaining notes are on the crystal's structure and ground state.", "In our tests on oxides, the gap in r²SCAN with a U missed measured ones by 0.5 eV on average, and was about as often too wide as too narrow.", "r²SCAN+U can choose the wrong magnetic order, or give one to a crystal that really has none."], "caution": "Some of these results are doubtful; see the notes after them.", "values": {"gap_slope_with_pressure_meV_per_GPa": null, "gap_slope_with_log_volume_eV": null, "least_direct_gap_slope_with_log_volume_eV": null, "log_moment_slope_with_log_volume": 0.06, "hydrostatic_bulk_modulus_GPa": 169}, "structure": {"cell": {"a": 8.462, "c": 4.21}, "sites": [["Mg", "2e", 0, 0.5, 0.5], ["Mg", "4k", 0.2494, 0.2494, 0.5], ["Mg", "4l", 0.2526, 0, 0], ["Mg", "4n", 0.2494, 0.5, 0], ["Fe", "1b", 0, 0, 0.5], ["V", "1d", 0.5, 0.5, 0.5], ["O", "1a", 0, 0, 0], ["O", "1c", 0.5, 0.5, 0], ["O", "2f", 0, 0.5, 0], ["O", "4j", 0.2497, 0.2497, 0], ["O", "4m", 0.2556, 0, 0.5], ["O", "4o", 0.2459, 0.5, 0.5]], "relaxed_in": "r²SCAN+U (U = 2.5 eV on Fe and 1 eV on V)", "starting_structure": "a calculated one from the Materials Project"}, "ground_state": {"method": "r²SCAN+U", "program": "dft", "energy_above_hull_meV_per_atom": 30, "band_gap_eV": 2.24, "magnetic_order": "antiferromagnetic"}, "notes_on_the_results": {"notes": ["With 2% less and more volume (steps of 0.02 in ln V), and the shape and atoms relaxed, in the same magnetic order, the pressure changes by +3.52 and −3.24 GPa, which is a bulk modulus of 169 GPa. Each 1% of volume changes a by 0.34% and c by 0.32%.", "The r²SCAN+U gap changes by −17 meV when squeezed and by −11 meV when stretched. Those make no single slope, as the bottom of the conduction bands moves to another k-point when stretched. The squeezed side alone gives a dE/d ln V of 0.83 eV and the stretched side −0.53, and neither counts as a result.", "The least direct gap is given no slope, since the cell folds the bands of a smaller one.", "The integral of the spin density's size, which is 0.22 μB per atom, changes by −0.12% when squeezed and by +0.11% when stretched, so d ln m/d ln V is 0.06.", "The remaining notes are on the crystal's structure and ground state.", "The lowest calculated mixture of competing phases rests on the fitted energy of Fe, with which that metal's compounds are usually off by 0.1 eV for each of its atoms, and seldom by over 0.3. Alloys and other metal-rich compounds of Fe are left out in r²SCAN+U, and one of them might lower the mixture."]}, "run_times": {"this_property": ["r²SCAN+U relaxation in a fixed cell, 5 runs (64 atoms, 5×5×5 k-mesh, spin-polarised): from 95 s (1 step) to 3.7 min (3 steps) on 16 vCPUs (Intel Xeon), summing to 12 min.", "r²SCAN+U single point with band energies, 3 runs (64 atoms, 5×5×5 k-mesh, spin-polarised): from 71 s (bands at 26 k-points) to 1.8 min (bands at 27 k-points) on 16 vCPUs (Intel Xeon), summing to 4.7 min.", "Together these used 4.5 vCPU-hours."]}}